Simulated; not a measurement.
{"material": "P6₃/mmc Zr₃Al₃C₅(0001) on Fm-3m ZrN(100)", "family": "joints between two conductors", "design": {"substrate": "ZrN", "film": "Zr3Al3C5", "fit": 1}, "method": "One abrupt interface between two stoichiometric slabs in vacuum, at 0 K, with the film strained to the substrate. Indices are on the axes of each space group's standard setting. Each crystal was relaxed beforehand in r²SCAN+rVV10 in VASP. The learned potential PET-MAD ranked its faces and endings, and with D3 chose the arrangement, and but for magnetic metals and some other magnets set the film's thinning and inner displacements and each slab's far face, which DFT holds as they are. r²SCAN+rVV10 in our DFT code (PAW, 480 eV, dipole correction) relaxed up to 6 Å on each side of the interface, and the same atoms of each slab alone, for up to three pairs of endings. The values are those of the pair with the highest work of separation less the cost of its two cuts, which is the potential's less what the bare slabs gain in DFT.", "check_against_measurements": {"summary": "The works were compared with published values for 30 pairs. The 6 pairs of solid elements, whose values rest on estimated surface energies, were 0.27 J/m² off (root mean square), but the 24 of a metal on a carbide, nitride or boride, mostly measured as liquid drops and then raised by 28% (the median by which the solid metals' calculated surface energies exceed their liquids' measured surface tensions), were 1.3 J/m² too high on average, and their differences hardly beat predicting none (1.15 against 1.26 J/m²). The work functions of 41 faces, nearly all of elements, were 0.31 eV off, and 0.11 eV too low on average. Works between other compounds, and the distance, are unchecked. About a fifth of the library was added after this comparison: most of its magnets, ordered alloys and semimetals, every crystal of over 24 atoms, and those with Pr, Nd or a noble gas.", "properties": {"work of separation": {"bar": "missed, with an error in a change of 1.18 J/m², against a bar of 0.45 and 1.44 for predicting no change", "least_change_taken_as_resolved": "1.45 J/m²"}, "contact potential": {"bar": "missed, with an error in a change of 0.41 eV, against a bar of 0.30 and 0.82 for predicting no change", "least_change_taken_as_resolved": "0.45 eV"}}}, "warnings": ["Nothing tests how far the two crystals would react in time, or whether this interface could be grown. Other faces, endings or oxygen contents can give very different values."], "caution": "Some of these results are doubtful; see the notes after them.", "substrate": {"formula": "ZrN", "space_group": "Fm-3m", "lattice_lengths_A": [4.58, 4.58, 4.58], "face": "(100)", "cells_in_the_ending": 1, "outer_planes_before_relaxing": "ZrN, ZrN at 2.3 Å", "on_the_relaxed_bare_face": "each element's outermost atom lies at a depth of 0.0 Å for N and 0.2 Å for Zr", "bare_work_function_eV": 2.17}, "film": {"formula": "Zr3Al3C5", "space_group": "P6_3/mmc", "lattice_lengths_A": [3.344, 3.344, 27.586], "face": "(0001)", "cells_in_the_ending": 1, "outer_planes_before_relaxing": "AlC, Al at 2.0 Å, C at 2.7 Å", "on_the_relaxed_bare_face": "each element's outermost atom lies at a depth of 0.0 Å for Al, 0.2 Å for C and 4.5 Å for Zr", "note": "The lattice lengths are the unstrained crystal's, and the bare levels the strained film's.", "bare_work_function_eV": 4.39}, "fit": "12 cells of Zr₃Al₃C₅(0001) on 11 of ZrN(100), with [11-20] along [01-2], in 115.4 Å² and 264 atoms; the film is strained by +2.5% and −3.2% in the plane and +0.3% along its normal", "values": {"work_of_separation_J_per_m2": 1.85, "shortest_distance_across_A": 2.15, "contact_potential_eV": 2.22}, "standard_errors": {}, "definitions": {"work_of_separation_J_per_m2": "The energy to part the interface into two relaxed slabs, with the film still strained.", "shortest_distance_across_A": "The shortest distance between an atom of the substrate and one of the film.", "contact_potential_eV": "The film's work function less the substrate's, on the bare faces that join."}, "search": ["the learned potential PET-MAD, with D3's dispersion, relaxed 32 placings of 2 pairs of endings, and has a work of separation of 1.63 J/m² for this one", "ZrN ends, before relaxing and in one cell of its face, in ZrN, ZrN at 2.3 Å", "Zr₃Al₃C₅ ends, before relaxing and in one cell of its face, in AlC, Al at 2.0 Å, C at 2.7 Å"], "other_endings": ["in the same DFT with Zr₃Al₃C₅ ending in Al, C at 0.7 Å, Zr at 2.3 Å, which ranks 0.28 J/m² behind: contact potential +0.66 eV and work of separation 1.58 J/m², with a bare work function of 2.83 eV for Zr₃Al₃C₅ and Al–N nearest across (its joined cell's furthest atom, of C, moved 0.50 Å)"], "bonding": "shortest distance across 2.15 Å (Al–N, the film's atom first); contacts within 1.17 times their covalent radii and 0.7 Å of both atoms' shortest: Al–N 3.5 per nm² at 2.15–2.24 Å, C–Zr 11.3 per nm² at 2.36–2.92 Å, Al–Zr 12.1 per nm² at 2.79–3.17 Å", "structure": {"cell_A": [[3.239, 9.716, 0.0], [-9.716, 6.477, 0.0], [0.0, 0.0, 40.32]], "symbols": "Zr N Zr N Zr N Zr N Zr N Zr N Zr N Zr N Zr N Zr N Zr N Zr N Zr N Zr N Zr N Zr N Zr N Zr N Zr N Zr N Zr N Zr N Zr N Zr N Zr N Zr N Zr N Zr N Zr N Zr N Zr N Zr N Zr N Zr N Zr N Zr N Zr N Zr N Zr N Zr N Zr N Zr N Zr N Zr N Zr N Zr N Zr N Zr N Zr N Zr N Zr N Zr N Zr N Zr N Zr N Zr N Zr N Zr N Zr N Zr N Zr N Zr N Zr N Zr N Zr N Zr N Al C Zr C Zr C Zr C Al Al C Al C Zr C Zr C Zr C Al Al C Al C Zr C Zr C Zr C Al Al C Al C Zr C Zr C Zr C Al Al C Al C Zr C Zr C Zr C Al Al C Al C Zr C Zr C Zr C Al Al C Al C Zr C Zr C Zr C Al Al C Al C Zr C Zr C Zr C Al Al C Al C Zr C Zr C Zr C Al Al C Al C Zr C Zr C Zr C Al Al C Al C Zr C Zr C Zr C Al Al C Al C Zr C Zr C Zr C Al Al C", "substrate_atoms": 132, "positions_from_the_learned_potential_A": [[-4.86, 8.1, 7.47], [-6.47, 9.72, 7.27], [-6.48, 6.48, 9.66], [-4.86, 8.1, 9.63], [-4.86, 8.1, 11.94], [-3.24, 6.48, 11.94], [-6.48, 6.48, 14.23], [-4.86, 8.1, 14.23], [-4.88, 8.07, 16.48], [-6.49, 6.46, 16.57], [-6.58, 6.36, 18.85], [-4.87, 8.05, 18.68], [-4.86, 11.34, 7.47], [-6.47, 12.96, 7.27], [-6.48, 9.71, 9.66], [-4.86, 11.33, 9.63], [-4.86, 11.34, 11.94], [-3.24, 9.72, 11.94], [-6.48, 9.72, 14.23], [-4.86, 11.34, 14.23], [-4.87, 11.32, 16.51], [-6.48, 9.71, 16.59], [-6.43, 9.64, 18.94], [-4.86, 11.23, 18.7], [-4.86, 14.57, 7.47], [-9.71, 6.48, 7.27], [-6.48, 12.95, 9.66], [-4.86, 14.57, 9.63], [-4.86, 14.57, 11.94], [-3.24, 12.95, 11.94], [-6.48, 12.95, 14.23], [-4.86, 14.57, 14.23], [-4.87, 14.56, 16.5], [-6.48, 12.96, 16.64], [-6.41, 12.99, 19.01], [-4.88, 14.52, 18.7], [-1.62, 4.86, 7.47], [-3.23, 6.48, 7.27], [-3.24, 3.24, 9.66], [-1.62, 4.86, 9.63], [-1.62, 4.86, 11.94], [-0.0, 3.24, 11.94], [-3.24, 3.24, 14.23], [-1.62, 4.86, 14.23], [-1.6, 4.85, 16.51], [-3.23, 3.25, 16.63], [-3.21, 3.32, 18.94], [-1.6, 4.95, 18.69], [-1.62, 8.1, 7.47], [-3.23, 9.72, 7.27], [-3.24, 6.48, 9.66], [-1.62, 8.1, 9.63], [-1.62, 8.1, 11.94], [-0.0, 6.48, 11.94], [-3.24, 6.48, 14.23], [-1.62, 8.1, 14.23], [-1.63, 8.1, 16.5], [-3.25, 6.47, 16.56], [-3.39, 6.41, 18.86], [-1.69, 8.06, 18.81], [-1.62, 11.34, 7.47], [-3.23, 12.96, 7.27], [-3.24, 9.71, 9.66], [-1.62, 11.33, 9.63], [-1.62, 11.34, 11.94], [-0.0, 9.72, 11.94], [-3.24, 9.72, 14.23], [-1.62, 11.34, 14.23], [-1.6, 11.33, 16.51], [-3.24, 9.71, 16.56], [-3.24, 9.66, 18.82], [-1.58, 11.28, 18.82], [-4.86, 4.86, 7.47], [-6.47, 6.48, 7.27], [-3.24, 12.95, 9.66], [-4.86, 4.86, 9.63], [-4.86, 4.86, 11.94], [-3.24, 3.24, 11.94], [-3.24, 12.95, 14.23], [-4.86, 4.86, 14.23], [-4.86, 4.84, 16.48], [-3.24, 12.93, 16.62], [-3.21, 12.88, 18.9], [-4.91, 4.84, 18.68], [-8.1, 8.1, 7.47], [0.0, 3.24, 7.27], [3.24, 9.71, 9.66], [-8.09, 8.1, 9.63], [-8.1, 8.1, 11.94], [-6.48, 6.48, 11.94], [0.0, 0.0, 14.23], [-8.1, 8.1, 14.23], [-8.11, 8.12, 16.51], [-9.71, 6.49, 16.63], [-9.68, 6.53, 18.88], [-8.03, 8.11, 18.69], [-8.1, 11.34, 7.47], [0.0, 6.48, 7.27], [-0.0, 3.24, 9.66], [-8.09, 11.33, 9.63], [1.62, 4.86, 11.94], [-6.48, 9.72, 11.94], [-0.0, 3.24, 14.23], [1.62, 4.86, 14.23], [1.62, 4.86, 16.53], [0.01, 3.26, 16.58], [0.11, 3.36, 19.28], [1.6, 4.89, 18.64], [1.62, 8.1, 7.47], [0.0, 9.72, 7.27], [-0.0, 6.48, 9.66], [1.62, 8.1, 9.63], [1.62, 8.1, 11.94], [-6.48, 12.95, 11.94], [-0.0, 6.48, 14.23], [1.62, 8.1, 14.23], [1.62, 8.11, 16.52], [-0.0, 6.49, 16.58], [-0.06, 6.51, 18.88], [1.55, 8.13, 18.81], [-1.62, 1.62, 7.47], [-3.23, 3.24, 7.27], [-0.0, 9.71, 9.66], [-1.62, 1.62, 9.63], [-1.62, 1.62, 11.94], [-0.0, 0.0, 11.94], [-0.0, 9.72, 14.23], [-1.62, 1.62, 14.23], [-1.59, 1.66, 16.53], [0.02, 9.73, 16.54], [0.08, 9.82, 18.75], [-1.53, 1.73, 18.84], [-4.09, 8.31, 33.05], [-2.26, 7.78, 32.61], [-3.77, 6.4, 30.82], [-4.1, 8.3, 29.61], [-2.29, 7.76, 28.21], [-3.73, 6.41, 26.82], [-4.05, 8.31, 25.56], [-2.24, 7.8, 24.05], [-3.59, 6.52, 23.26], [-2.09, 7.87, 20.95], [-3.53, 6.51, 21.22], [-6.25, 10.74, 33.05], [-4.42, 10.2, 32.61], [-5.93, 8.83, 30.82], [-6.26, 10.73, 29.61], [-4.45, 10.19, 28.21], [-5.89, 8.84, 26.82], [-6.21, 10.75, 25.59], [-4.45, 10.23, 23.96], [-5.87, 8.9, 23.33], [-4.55, 10.33, 21.42], [-5.92, 8.97, 21.31], [1.31, 6.69, 33.05], [-6.58, 12.63, 32.61], [-8.09, 11.26, 30.82], [1.3, 6.68, 29.61], [-6.61, 12.62, 28.21], [-8.04, 11.27, 26.82], [1.33, 6.71, 25.58], [-6.65, 12.6, 23.92], [-8.1, 11.19, 23.41], [-6.69, 12.54, 21.73], [-8.09, 11.16, 21.41], [-0.85, 9.12, 33.05], [0.97, 8.59, 32.61], [-0.53, 7.21, 30.82], [-0.86, 9.11, 29.61], [0.94, 8.57, 28.21], [-0.49, 7.22, 26.82], [-0.84, 9.1, 25.55], [0.94, 8.54, 24.06], [-0.46, 7.25, 23.26], [1.07, 8.39, 21.01], [-0.36, 7.09, 21.25], [-5.17, 5.07, 33.05], [-3.34, 4.54, 32.61], [-1.61, 12.88, 30.82], [-5.18, 5.06, 29.61], [-3.37, 4.52, 28.21], [-1.57, 12.89, 26.82], [-5.11, 5.08, 25.55], [-3.38, 4.52, 23.83], [-1.52, 12.81, 23.26], [-3.39, 4.58, 21.52], [-4.8, 3.24, 21.2], [-7.33, 7.5, 33.05], [-5.5, 6.97, 32.61], [-7.01, 5.59, 30.82], [-7.34, 7.49, 29.61], [-5.53, 6.95, 28.21], [-6.96, 5.6, 26.82], [-7.31, 7.52, 25.57], [-5.44, 7.03, 23.98], [-6.84, 5.75, 23.33], [-5.37, 7.12, 21.38], [-6.79, 5.79, 21.32], [0.23, 3.45, 33.05], [-7.66, 9.39, 32.61], [-9.16, 8.02, 30.82], [0.22, 3.44, 29.61], [-7.69, 9.38, 28.21], [-9.12, 8.03, 26.82], [0.22, 3.42, 25.59], [-7.77, 9.29, 23.95], [0.42, 1.52, 23.3], [-7.8, 9.26, 21.61], [0.45, 1.5, 21.25], [-1.93, 5.88, 33.05], [-0.11, 5.35, 32.61], [-1.61, 3.97, 30.82], [-1.94, 5.87, 29.61], [-0.14, 5.33, 28.21], [-1.57, 3.98, 26.82], [-1.89, 5.88, 25.55], [-0.22, 5.27, 23.9], [-1.6, 3.79, 23.29], [-0.23, 5.2, 21.61], [-1.6, 3.78, 21.24], [-3.01, 11.55, 33.05], [-1.18, 11.01, 32.61], [-2.69, 9.64, 30.82], [-3.02, 11.54, 29.61], [-1.22, 11.0, 28.21], [-2.65, 9.65, 26.82], [-2.97, 11.53, 25.57], [-1.24, 10.97, 24.04], [-2.62, 9.65, 23.23], [-1.39, 11.04, 20.94], [-2.75, 9.69, 21.2], [-5.17, 13.97, 33.05], [-3.34, 13.44, 32.61], [-4.85, 12.07, 30.82], [-5.18, 13.97, 29.61], [-3.37, 13.43, 28.21], [-4.81, 12.08, 26.82], [-5.13, 14.01, 25.57], [-3.33, 13.5, 23.9], [-4.76, 12.14, 23.35], [-3.38, 13.59, 21.62], [-4.79, 12.25, 21.33], [2.39, 9.93, 33.05], [-8.74, 6.16, 32.61], [-7.01, 14.5, 30.82], [2.38, 9.92, 29.61], [-8.77, 6.14, 28.21], [-6.96, 14.51, 26.82], [2.38, 9.92, 25.57], [-8.76, 6.15, 23.91], [-6.99, 14.54, 23.31], [-8.68, 6.12, 21.55], [-6.81, 14.47, 21.3], [-3.01, 2.64, 33.05], [-1.18, 2.11, 32.61], [0.55, 10.45, 30.82], [-3.02, 2.63, 29.61], [-1.22, 2.09, 28.21], [0.59, 10.46, 26.82], [-3.0, 2.6, 25.57], [-1.32, 1.99, 24.08], [0.49, 10.35, 23.22], [-1.46, 1.83, 21.03], [0.4, 10.23, 21.2]], "relaxed_positions_A": [[-4.86, 8.1, 7.47], [-6.47, 9.72, 7.27], [-6.48, 6.48, 9.66], [-4.86, 8.1, 9.63], [-4.86, 8.1, 11.94], [-3.24, 6.48, 11.94], [-6.48, 6.48, 14.23], [-4.86, 8.1, 14.23], [-4.88, 8.07, 16.49], [-6.5, 6.46, 16.57], [-6.57, 6.36, 18.85], [-4.87, 8.04, 18.69], [-4.86, 11.34, 7.47], [-6.47, 12.96, 7.27], [-6.48, 9.71, 9.66], [-4.86, 11.33, 9.63], [-4.86, 11.34, 11.94], [-3.24, 9.72, 11.94], [-6.48, 9.72, 14.23], [-4.86, 11.34, 14.23], [-4.87, 11.31, 16.5], [-6.48, 9.71, 16.59], [-6.45, 9.65, 18.94], [-4.86, 11.23, 18.71], [-4.86, 14.57, 7.47], [-9.71, 6.48, 7.27], [-6.48, 12.95, 9.66], [-4.86, 14.57, 9.63], [-4.86, 14.57, 11.94], [-3.24, 12.95, 11.94], [-6.48, 12.95, 14.23], [-4.86, 14.57, 14.23], [-4.88, 14.56, 16.49], [-6.48, 12.95, 16.64], [-6.41, 13.0, 19.01], [-4.89, 14.53, 18.71], [-1.62, 4.86, 7.47], [-3.23, 6.48, 7.27], [-3.24, 3.24, 9.66], [-1.62, 4.86, 9.63], [-1.62, 4.86, 11.94], [0.0, 3.24, 11.94], [-3.24, 3.24, 14.23], [-1.62, 4.86, 14.23], [-1.61, 4.86, 16.5], [-3.23, 3.24, 16.62], [-3.22, 3.3, 18.89], [-1.61, 4.93, 18.67], [-1.62, 8.1, 7.47], [-3.23, 9.72, 7.27], [-3.24, 6.48, 9.66], [-1.62, 8.1, 9.63], [-1.62, 8.1, 11.94], [0.0, 6.48, 11.94], [-3.24, 6.48, 14.23], [-1.62, 8.1, 14.23], [-1.64, 8.09, 16.51], [-3.25, 6.47, 16.55], [-3.37, 6.41, 18.86], [-1.7, 8.06, 18.8], [-1.62, 11.34, 7.47], [-3.23, 12.96, 7.27], [-3.24, 9.71, 9.66], [-1.62, 11.33, 9.63], [-1.62, 11.34, 11.94], [0.0, 9.72, 11.94], [-3.24, 9.72, 14.23], [-1.62, 11.34, 14.23], [-1.6, 11.32, 16.5], [-3.24, 9.71, 16.55], [-3.22, 9.68, 18.82], [-1.6, 11.29, 18.8], [-4.86, 4.86, 7.47], [-6.47, 6.48, 7.27], [-3.24, 12.95, 9.66], [-4.86, 4.86, 9.63], [-4.86, 4.86, 11.94], [-3.24, 3.24, 11.94], [-3.24, 12.95, 14.23], [-4.86, 4.86, 14.23], [-4.86, 4.85, 16.48], [-3.25, 12.93, 16.62], [-3.22, 12.9, 18.85], [-4.9, 4.85, 18.67], [-8.1, 8.1, 7.47], [0.0, 3.24, 7.27], [3.24, 9.71, 9.66], [-8.09, 8.1, 9.63], [-8.1, 8.1, 11.94], [-6.48, 6.48, 11.94], [0.0, 0.0, 14.23], [-8.1, 8.1, 14.23], [-8.1, 8.12, 16.51], [-9.71, 6.49, 16.61], [-9.69, 6.55, 18.82], [-8.04, 8.12, 18.69], [-8.1, 11.34, 7.47], [0.0, 6.48, 7.27], [-0.0, 3.24, 9.66], [-8.09, 11.33, 9.63], [1.62, 4.86, 11.94], [-6.48, 9.72, 11.94], [0.0, 3.24, 14.23], [1.62, 4.86, 14.23], [1.62, 4.86, 16.53], [0.01, 3.26, 16.58], [0.07, 3.33, 19.22], [1.6, 4.88, 18.63], [1.62, 8.1, 7.47], [0.0, 9.72, 7.27], [-0.0, 6.48, 9.66], [1.62, 8.1, 9.63], [1.62, 8.1, 11.94], [-6.48, 12.95, 11.94], [0.0, 6.48, 14.23], [1.62, 8.1, 14.23], [1.61, 8.11, 16.52], [-0.01, 6.49, 16.57], [-0.05, 6.5, 18.88], [1.54, 8.14, 18.81], [-1.62, 1.62, 7.47], [-3.23, 3.24, 7.27], [-0.0, 9.71, 9.66], [-1.62, 1.62, 9.63], [-1.62, 1.62, 11.94], [0.0, 0.0, 11.94], [0.0, 9.72, 14.23], [-1.62, 1.62, 14.23], [-1.59, 1.65, 16.51], [0.01, 9.72, 16.55], [0.07, 9.82, 18.76], [-1.54, 1.73, 18.81], [-4.08, 8.31, 33.06], [-2.26, 7.78, 32.62], [-3.76, 6.4, 30.83], [-4.09, 8.3, 29.62], [-2.29, 7.76, 28.22], [-3.72, 6.41, 26.83], [-4.04, 8.31, 25.58], [-2.24, 7.8, 24.07], [-3.58, 6.52, 23.27], [-2.08, 7.87, 20.95], [-3.52, 6.51, 21.22], [-6.24, 10.74, 33.06], [-4.42, 10.21, 32.62], [-5.92, 8.83, 30.83], [-6.25, 10.73, 29.62], [-4.45, 10.19, 28.22], [-5.88, 8.84, 26.83], [-6.2, 10.75, 25.61], [-4.44, 10.22, 24.01], [-5.86, 8.9, 23.33], [-4.55, 10.34, 21.38], [-5.93, 8.97, 21.3], [1.31, 6.69, 33.06], [-6.57, 12.64, 32.62], [-8.08, 11.26, 30.83], [1.3, 6.68, 29.62], [-6.61, 12.62, 28.22], [-8.04, 11.27, 26.83], [1.34, 6.71, 25.59], [-6.64, 12.6, 23.96], [-8.09, 11.19, 23.41], [-6.67, 12.54, 21.74], [-8.06, 11.17, 21.41], [-0.85, 9.12, 33.06], [0.98, 8.59, 32.62], [-0.52, 7.21, 30.83], [-0.86, 9.11, 29.62], [0.95, 8.57, 28.22], [-0.48, 7.22, 26.83], [-0.83, 9.1, 25.57], [0.94, 8.55, 24.09], [-0.46, 7.26, 23.26], [1.09, 8.38, 20.99], [-0.35, 7.09, 21.25], [-5.16, 5.07, 33.06], [-3.34, 4.54, 32.62], [-1.6, 12.88, 30.83], [-5.17, 5.06, 29.62], [-3.37, 4.52, 28.22], [-1.56, 12.89, 26.83], [-5.11, 5.08, 25.56], [-3.37, 4.53, 23.88], [-1.51, 12.8, 23.28], [-3.37, 4.57, 21.51], [-4.78, 3.23, 21.23], [-7.32, 7.5, 33.06], [-5.49, 6.97, 32.62], [-7.0, 5.6, 30.83], [-7.33, 7.49, 29.62], [-5.53, 6.95, 28.22], [-6.96, 5.6, 26.83], [-7.3, 7.52, 25.59], [-5.44, 7.03, 24.01], [-6.84, 5.75, 23.33], [-5.36, 7.12, 21.37], [-6.78, 5.79, 21.3], [0.23, 3.45, 33.06], [-7.65, 9.4, 32.62], [-9.16, 8.02, 30.83], [0.22, 3.44, 29.62], [-7.68, 9.38, 28.22], [-9.12, 8.03, 26.83], [0.24, 3.43, 25.61], [-7.76, 9.29, 23.99], [0.43, 1.51, 23.31], [-7.8, 9.27, 21.58], [0.45, 1.49, 21.26], [-1.93, 5.88, 33.06], [-0.1, 5.35, 32.62], [-1.6, 3.98, 30.83], [-1.93, 5.87, 29.62], [-0.13, 5.33, 28.22], [-1.56, 3.99, 26.83], [-1.88, 5.88, 25.57], [-0.21, 5.27, 23.94], [-1.59, 3.78, 23.3], [-0.21, 5.2, 21.59], [-1.58, 3.78, 21.25], [-3.0, 11.55, 33.06], [-1.18, 11.02, 32.62], [-2.68, 9.64, 30.83], [-3.01, 11.54, 29.62], [-1.21, 11.0, 28.22], [-2.64, 9.65, 26.83], [-2.96, 11.53, 25.59], [-1.23, 10.96, 24.07], [-2.63, 9.65, 23.23], [-1.39, 11.05, 20.93], [-2.75, 9.69, 21.2], [-5.16, 13.98, 33.06], [-3.34, 13.44, 32.62], [-4.84, 12.07, 30.83], [-5.17, 13.97, 29.62], [-3.37, 13.43, 28.22], [-4.8, 12.08, 26.83], [-5.12, 14.01, 25.58], [-3.33, 13.49, 23.94], [-4.74, 12.13, 23.37], [-3.36, 13.57, 21.62], [-4.78, 12.26, 21.35], [2.39, 9.93, 33.06], [-8.73, 6.16, 32.62], [-7.0, 14.5, 30.83], [2.38, 9.92, 29.62], [-8.76, 6.14, 28.22], [-6.96, 14.51, 26.83], [2.38, 9.92, 25.59], [-8.75, 6.14, 23.95], [-6.99, 14.55, 23.32], [-8.67, 6.11, 21.52], [-6.8, 14.45, 21.32], [-3.0, 2.64, 33.06], [-1.18, 2.11, 32.62], [0.56, 10.45, 30.83], [-3.01, 2.63, 29.62], [-1.21, 2.09, 28.22], [0.6, 10.46, 26.83], [-2.99, 2.6, 25.59], [-1.3, 1.99, 24.11], [0.49, 10.34, 23.22], [-1.45, 1.83, 21.05], [0.39, 10.22, 21.19]], "largest_force_eV_per_A": 0.016}, "notes_on_the_results": {"warnings": ["Zr₃Al₃C₅ has few states at its Fermi level, which its faces, strain or doping can therefore move, and it's calculated without spin–orbit coupling."]}, "run_times": ["structure search with the learned potential PET-MAD and D3 (264 atoms): 432 s on 16 vCPUs (AMD EPYC).", "r²SCAN+rVV10 relaxation of a slab in our DFT code, 5 runs (132 to 264 atoms): 77 to 1,582 s each on 16 vCPUs (AMD EPYC, Intel Xeon).", "r²SCAN+rVV10 single point of a slab in our DFT code, 2 runs (264 atoms): 421 to 742 s each on 60 vCPUs (AMD EPYC).", "r²SCAN+rVV10 single point of a slab in our DFT code, 3 runs (132 atoms): 198 to 571 s each on 16 vCPUs (AMD EPYC, Intel Xeon)."]}